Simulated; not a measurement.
{"formula": "La2MgAg", "space_group": "P4/mmm", "property": "optical response and colour of a metal", "method": {"name": "r²SCAN", "program": "dft", "known_error": "In our tests on 21 metals, its reflectance near 633 nm missed the measured one by 4 percentage points in the median, but by 19 to 28 in copper, TiN and AuAl₂, and in an earlier test by 38 in VN."}, "notes": ["The spectrum is that of independent particles, without local fields or spin–orbit coupling. The free electrons' damping isn't calculated, but taken as 0.1 eV. The transitions between bands are smeared by 0.1 eV, and their lifetimes, which would smooth peaks and dips, are left out.", "A reflectance is a flat surface's at normal incidence, and the colour is that of its mirror reflection in daylight. They and ε are means over polarisations. The film is free-standing and has that mean ε, and the sunlight is AM1.5G. The sphere is far smaller than the wavelength, and a value for a range is a mean over photon energy.", "r²SCAN puts the filled d bands of Ag too high, so any transitions from them begin too low, in a true metal by some tenths of an eV. These are the figures of the magnetic order that is given, and can change much with that order. The plasma energy and colour can be far off if the moments are false. r²SCAN misplaces the f levels of La, so the transitions from or to them are unreliable.", "The lowest plasmon is taken as the first energy at which ε₁ rises through zero with an ε₂ under 2, or under 5 if that zero is sharp. The strongest peak of energy loss can lie far higher. Over 8 eV ε₁ often grazes zero, so the plasmon can be many eV wide, and another zero could have counted. Its energy hasn't been tested against measurement."], "caution": "The crystal's structure or ground state is in some doubt; see the notes after the results.", "values": {"unscreened_plasma_energy_of_free_electrons_eV": 3.67, "least_unscreened_plasma_energy_over_polarisations_eV": 3.56, "polarisation_of_plasmon_and_onset": "none, as they are those of the mean ε", "lowest_plasmon_eV": 10.44, "interband_onset_eV": null, "reflectance_percent": {"450 nm": 51, "550 nm": 55, "633 nm": 60, "650 nm": 61}, "permittivity_at_633_nm": {"ε1": -6.7, "ε2": 15}, "interband_ε2": {"0.5 eV": 66, "0.75 eV": 43, "1 eV": 24, "1.25 eV": 23, "1.5 eV": 22, "2 eV": 14, "3 eV": 8.2, "5 eV": 4.5}, "plasmonic_quality_−ε1/ε2_at_633_nm": 0.46, "colour_CIELAB": {"L*": 80, "a*": 0, "b*": 4, "C*": 4}, "sunlight_absorbed_by_an_opaque_piece_percent": 40, "daylight_through_a_10_nm_film_percent": 32, "width_of_hyperbolic_range_eV": 0.0, "absorption_of_a_small_sphere_in_water_um2_per_um3": {"400 to 700 nm": 24, "700 to 1350 nm": 6.2}, "mean_interband_ε2_from_800_to_2500_nm": 32}, "structure": {"cell": {"a": 5.482, "c": 3.93}, "sites": [["La", "2e", 0, 0.5, 0.5], ["Mg", "1a", 0, 0, 0], ["Ag", "1c", 0.5, 0.5, 0]], "relaxed_in": "r²SCAN", "starting_structure": "a calculated one from the Alexandria database"}, "ground_state": {"method": "r²SCAN", "program": "dft", "energy_above_hull_meV_per_atom": 55, "magnetic_order": "ferromagnetic", "kind_of_order_is_decided_in_this_method": false}, "notes_on_the_results": {"notes": ["The free electrons' plasma energy is 3.67 eV (3.7 across c and 3.6 along c). The mean ε₁ first rises through zero at 4.93 eV, but with an ε₂ of 4.3 that is too damped to count as a plasmon. With such a loss a zero counts only if its width is under a fifth of its energy, and this one's width is 2.23 eV. The lowest zero that is sharp, or has little loss, is the plasmon at 10.44 eV. By axis, the lowest plasmons are: 4.92 eV across c and none under 8 eV (a zero at 4.85 eV is too damped) along c.", "Up to 8 eV, the mean ε₂ of the transitions between bands has a local peak of 5.5 at 5.8 eV. It is already over 1 at 0.3 eV, the lowest energy that is looked at, so no onset is given. A clear window, in which it stays under 1 just above the plasmon, is looked for only where the plasmon lies under 5 eV.", "At 633 nm, depending on the polarisation, it reflects 60% across c and 58% along c, a contrast of 2 points.", "Between 0.5 and 5 eV, a small sphere of it in water absorbs with its most prominent peak at 4.38 eV, where its cross-section for each volume is 89 μm² per μm³ and ε is −1.7 + 4.4i. The sphere's plasmon needs ε₁ near −3.5 and a small ε₂.", "From 4.93 eV to 5.24 eV, ε₁ is negative for one polarisation and positive for another. But to count as hyperbolic it has to be larger in size than ε₂ in both, and no such range is 0.05 eV wide. Within that stretch it comes nearest at 5.12 eV, where ε is 0.99 + 5.2i across c and −0.82 + 4.9i along c.", "The remaining notes are on the crystal's structure and ground state.", "Another structure of this formula, one from Alexandria in space group P4/mmm too but with its atoms arranged differently, lies 36 meV per atom below the crystal.", "The magnetic order is undecided, since the lowest states are too close to rank with confidence. DFT often gives a metal weak moments that the real one lacks, so this one's may not be real."]}, "run_times": {"this_property": ["r²SCAN single point with independent-particle optics (4 atoms, 1,782 k-points, 891-point k-mesh for the optics, 84 bands, k·p interpolation between the k-points, spin-polarised): 1.7 min on 4 vCPUs (Intel Xeon)."]}}